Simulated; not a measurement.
{"formula": "Rh4Pt2Sn2B", "space_group": "I4/mmm", "property": "electric field gradients and quadrupole couplings", "method": {"name": "r²SCAN", "program": "dft", "known_error": "These runs use's own PAW data, which differ from the ground state's."}, "notes": ["The gradients are for atoms at rest. Vzz is the tensor's principal value of largest size. A coupling is the size of eQVzz/h, for the isotope's tabulated quadrupole moment Q (Stone, IAEA, INDC(NDS)-0833, 2021).", "Spin–orbit coupling is left out, which can move the gradients at and beside Pt and Sn. In our tests it moved some heavy elements' by next to nothing, and Bi's in Bi₂Se₃ by over half.", "We haven't compared a gradient at Pt with measurement, so the known error doesn't cover it."], "caution": "Some of these results are doubtful; see the notes after them.", "values": {"sites": {"Rh": {"Vzz_1e21_V_per_m2": -3.64, "asymmetry": 0.33}, "Pt": {"Vzz_1e21_V_per_m2": -15.0, "asymmetry": 0.0, "Vzz_axis": "along c (towards a neighbouring B)"}, "Sn": {"Vzz_1e21_V_per_m2": -3.85, "asymmetry": 0.0}, "B": {"Vzz_1e21_V_per_m2": 0.21, "asymmetry": 0.0, "isotope": "11B", "quadrupole_coupling_size_MHz": 0.211, "highest_NQR_line_MHz": 0.105}}}, "structure": {"cell": {"a": 5.751, "c": 7.999}, "sites": [["Rh", "8h", 0.2532, 0.2532, 0], ["Pt", "4e", 0, 0, 0.2597], ["Sn", "4d", 0, 0.5, 0.25], ["B", "2a", 0, 0, 0]], "relaxed_in": "r²SCAN", "starting_structure": "a calculated one from the Alexandria database"}, "ground_state": {"method": "r²SCAN", "program": "dft", "energy_above_hull_meV_per_atom": 0, "magnetic_order": "none"}, "notes_on_the_results": {"notes": ["By Löwdin's projections in the DFT code, Pt's d orbitals hold 8.94 electrons, and dxy + dx²−y² − (dxz + dyz)/2 − dz² is +0.20, with z along the axis of Vzz. These counts move charge from anions to cations, so they compare only between sites with like neighbours, and to about 0.03 electron. A positive imbalance makes Vzz more positive, but uneven p orbitals, which aren't counted, often outweigh it.", "The gradient at Pt is what is left of large parts that cancel.", "At Rh, Sn and B, a coarser mesh of k-points may change the gradient by up to a quarter, or by 0.04 × 10²¹ V/m² where it is small."]}, "run_times": {"this_property": ["r²SCAN single point with electric field gradients (9 atoms, 15×15×15 k-mesh): 90 s on 4 vCPUs (Intel Xeon).", "r²SCAN single point with electric field gradients on a coarser k-mesh as a check (9 atoms, 11×11×11 k-mesh): 60 s on 4 vCPUs (Intel Xeon).", "r²SCAN single point (9 atoms, 9×9×9 k-mesh): 21 s on 4 vCPUs (AMD EPYC).", "Together these used 11 vCPU-minutes."]}}